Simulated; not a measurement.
{"formula": "C6H16Cl2N2", "space_group": "P2_1/c", "property": "phonon spectrum", "method": {"name": "harmonic phonons by finite displacements in r²SCAN+rVV10", "program": "The DFT code for the forces and phonopy 4.13 for the interpolation, with our own scripts for the force constants and sums", "known_error": "In our tests of r²SCAN on insulators without moments, the highest optical frequency at Γ, without any longitudinal shift, was typically 1.3% from the measured one (91 crystals) and the entropy at 298 K 1.2% (62), with nine in ten within about 6 and 4%, but one soft polar mode was 30% too low."}, "notes": ["The force constants are from frozen waves at 8 distinct wavevectors, on a superlattice that is at least 10 Å across.", "The LO–TO splitting is from Born charges and ε∞ found by perturbation theory with r²SCAN.", "The sums over the modes are given whether or not the crystal survives to each temperature, and leave out anharmonicity and thermal expansion.", "The low modes, which move whole molecules or free atoms against one another, weren't tested against measurement.", "An instability between the calculated wavevectors could be missed, as could a weak one to a uniform strain.", "The Debye temperature is that of a Debye spectrum with the same mean frequency, and can lie far from the usual one, which rests on the sound waves.", "Wavevectors q are in the reciprocal axes of the conventional cell.", "The remaining notes are on the crystal's structure and ground state.", "In a crystal of molecules, the gap in r²SCAN+rVV10 was typically 35 to 45% narrower than by G₀W₀ in our tests."], "caution": "Some of these results are doubtful; see the notes after them.", "values": {"has_imaginary_modes": null, "highest_frequency_cm-1": 3131, "optical_frequencies_at_gamma_cm-1": [31, 42, 43, 61, 61, 76, 79, 102, 102, 105, 112, 114, 124, 138, 144, 154, 156, 178, 184, 190, 192, 220, 225, 251, 252, 287, 289, 339, 341, 367, 369, 382, 387, 440, 441, 469, 470, 471, 474, 476, 477, 499, 501, 597, 598, 793, 793, 811, 811, 861, 861, 914, 915, 952, 952, 963, 963, 1006, 1006, 1031, 1031, 1037, 1038, 1052, 1052, 1053, 1055, 1076, 1077, 1091, 1092, 1115, 1116, 1155, 1157, 1214, 1215, 1257, 1257, 1266, 1267, 1280, 1281, 1315, 1315, 1333, 1334, 1344, 1345, 1354, 1354, 1373, 1373, 1392, 1393, 1398, 1398, 1402, 1402, 1421, 1423, 1469, 1470, 1471, 1471, 1493, 1494, 1512, 1512, 1542, 1543, 1554, 1555, 1640, 1640, 1648, 1649, 1651, 1651, 1657, 1657, 2996, 2996, 2997, 2997, 3004, 3004, 3009, 3009, 3027, 3027, 3030, 3031, 3035, 3036, 3048, 3051, 3053, 3053, 3054, 3064, 3065, 3065, 3065, 3069, 3069, 3072, 3072, 3072, 3082, 3083, 3109, 3129], "frequencies_at_zone_boundary_cm-1": {"q = (0, 1/2, 0)": [18, 18, 24, 24, 46, 46, 55, 55, 77, 77, 102, 102, 110, 110, 117, 117, 147, 147, 160, 160, 183, 183, 190, 190, 226, 226, 252, 252, 288, 288, 342, 342, 369, 369, 385, 385, 440, 440, 470, 470, 472, 472, 476, 476, 500, 500, 598, 598, 793, 793, 811, 811, 861, 861, 915, 915, 952, 952, 963, 963, 1006, 1006, 1031, 1031, 1038, 1038, 1052, 1052, 1055, 1055, 1077, 1077, 1092, 1092, 1116, 1116, 1156, 1156, 1214, 1214, 1257, 1257, 1266, 1266, 1280, 1280, 1315, 1315, 1334, 1334, 1344, 1344, 1354, 1354, 1373, 1373, 1393, 1393, 1398, 1398, 1402, 1402, 1423, 1423, 1470, 1470, 1471, 1471, 1493, 1493, 1512, 1512, 1543, 1543, 1555, 1555, 1640, 1640, 1649, 1649, 1651, 1651, 1657, 1657, 2996, 2996, 2997, 2997, 3004, 3004, 3009, 3009, 3027, 3027, 3031, 3031, 3036, 3036, 3051, 3051, 3053, 3053, 3064, 3064, 3065, 3065, 3069, 3069, 3071, 3071, 3073, 3073, 3083, 3083, 3128, 3128], "q = (1/2, 0, 0)": [33, 42, 45, 49, 53, 64, 72, 74, 77, 82, 88, 92, 121, 123, 129, 145, 148, 158, 161, 172, 179, 185, 187, 189, 219, 224, 238, 238, 293, 294, 338, 350, 370, 374, 384, 385, 450, 450, 472, 473, 476, 478, 480, 482, 494, 499, 602, 602, 793, 793, 817, 817, 862, 864, 918, 918, 954, 954, 968, 969, 1005, 1006, 1030, 1033, 1038, 1038, 1052, 1052, 1054, 1054, 1075, 1077, 1098, 1100, 1118, 1118, 1157, 1158, 1216, 1221, 1249, 1250, 1260, 1261, 1278, 1280, 1305, 1306, 1334, 1335, 1346, 1347, 1357, 1357, 1369, 1369, 1384, 1385, 1388, 1389, 1404, 1404, 1419, 1419, 1473, 1473, 1473, 1474, 1494, 1494, 1500, 1500, 1546, 1546, 1549, 1549, 1639, 1640, 1641, 1642, 1652, 1652, 1653, 1654, 2997, 2997, 2997, 2997, 3006, 3006, 3006, 3007, 3027, 3029, 3031, 3031, 3035, 3036, 3041, 3042, 3057, 3059, 3060, 3062, 3064, 3064, 3068, 3068, 3070, 3070, 3072, 3072, 3110, 3115, 3125, 3131], "q = (1/2, 1/2, 0)": [34, 34, 49, 49, 60, 60, 70, 70, 82, 82, 89, 89, 121, 121, 138, 138, 153, 153, 167, 167, 181, 181, 188, 188, 222, 222, 238, 238, 293, 293, 344, 344, 372, 372, 384, 384, 450, 450, 473, 473, 476, 476, 481, 481, 496, 496, 602, 602, 793, 793, 817, 817, 863, 863, 918, 918, 954, 954, 969, 969, 1005, 1005, 1031, 1031, 1038, 1038, 1052, 1052, 1053, 1053, 1076, 1076, 1099, 1099, 1118, 1118, 1157, 1157, 1218, 1218, 1249, 1249, 1261, 1261, 1279, 1279, 1306, 1306, 1335, 1335, 1347, 1347, 1357, 1357, 1369, 1369, 1384, 1384, 1389, 1389, 1404, 1404, 1419, 1419, 1473, 1473, 1474, 1474, 1494, 1494, 1500, 1500, 1546, 1546, 1549, 1549, 1640, 1640, 1641, 1641, 1652, 1652, 1653, 1653, 2997, 2997, 2997, 2997, 3006, 3006, 3007, 3007, 3028, 3028, 3031, 3031, 3036, 3036, 3042, 3042, 3058, 3058, 3061, 3061, 3065, 3065, 3068, 3068, 3070, 3070, 3073, 3073, 3112, 3112, 3128, 3128], "q = (1/2, 0, 1/2)": [36, 36, 58, 58, 69, 69, 73, 73, 84, 84, 88, 88, 106, 106, 132, 132, 156, 156, 159, 159, 187, 187, 192, 192, 225, 225, 240, 240, 294, 294, 345, 345, 373, 373, 385, 385, 451, 451, 475, 475, 476, 476, 481, 481, 501, 501, 598, 598, 794, 794, 811, 811, 863, 863, 921, 921, 954, 954, 969, 969, 1005, 1005, 1033, 1033, 1039, 1039, 1052, 1052, 1054, 1054, 1074, 1074, 1099, 1099, 1117, 1117, 1154, 1154, 1214, 1214, 1248, 1248, 1262, 1262, 1283, 1283, 1308, 1308, 1335, 1335, 1346, 1346, 1356, 1356, 1372, 1372, 1384, 1384, 1388, 1388, 1404, 1404, 1417, 1417, 1473, 1473, 1475, 1475, 1486, 1486, 1506, 1506, 1548, 1548, 1548, 1548, 1640, 1640, 1641, 1641, 1653, 1653, 1654, 1654, 2996, 2996, 2997, 2997, 3004, 3004, 3010, 3010, 3030, 3030, 3031, 3031, 3037, 3037, 3038, 3038, 3058, 3058, 3065, 3065, 3065, 3065, 3069, 3069, 3070, 3070, 3073, 3073, 3119, 3119, 3124, 3124], "q = (1/2, 1/2, 1/2)": [40, 40, 54, 54, 68, 68, 74, 74, 84, 84, 88, 88, 105, 105, 139, 139, 146, 146, 165, 165, 182, 182, 197, 197, 224, 224, 240, 240, 294, 294, 345, 345, 372, 372, 385, 385, 451, 451, 475, 475, 475, 475, 481, 481, 501, 501, 598, 598, 794, 794, 811, 811, 863, 863, 921, 921, 954, 954, 969, 969, 1005, 1005, 1033, 1033, 1039, 1039, 1052, 1052, 1054, 1054, 1074, 1074, 1099, 1099, 1118, 1118, 1154, 1154, 1214, 1214, 1248, 1248, 1262, 1262, 1283, 1283, 1308, 1308, 1335, 1335, 1346, 1346, 1356, 1356, 1372, 1372, 1384, 1384, 1388, 1388, 1404, 1404, 1417, 1417, 1473, 1473, 1475, 1475, 1486, 1486, 1506, 1506, 1548, 1548, 1548, 1548, 1640, 1640, 1641, 1641, 1653, 1653, 1654, 1654, 2996, 2996, 2997, 2997, 3003, 3003, 3010, 3010, 3030, 3030, 3031, 3031, 3038, 3038, 3038, 3038, 3058, 3058, 3065, 3065, 3065, 3065, 3069, 3069, 3070, 3070, 3073, 3073, 3119, 3119, 3124, 3124], "q = (0, 0, 1/2)": [45, 45, 54, 54, 61, 61, 64, 64, 80, 80, 95, 95, 100, 100, 123, 123, 144, 144, 156, 156, 186, 186, 190, 190, 226, 226, 252, 252, 288, 288, 341, 341, 368, 368, 383, 383, 440, 440, 471, 471, 472, 472, 474, 474, 494, 494, 601, 601, 792, 792, 816, 816, 861, 861, 912, 912, 952, 952, 962, 962, 1007, 1007, 1029, 1029, 1039, 1039, 1052, 1052, 1053, 1053, 1076, 1076, 1091, 1091, 1116, 1116, 1155, 1155, 1216, 1216, 1258, 1258, 1264, 1264, 1280, 1280, 1314, 1314, 1333, 1333, 1346, 1346, 1354, 1354, 1374, 1374, 1394, 1394, 1398, 1398, 1407, 1407, 1420, 1420, 1467, 1467, 1473, 1473, 1502, 1502, 1505, 1505, 1549, 1549, 1550, 1550, 1645, 1645, 1645, 1645, 1654, 1654, 1654, 1654, 2997, 2997, 2997, 2997, 3006, 3006, 3007, 3007, 3030, 3030, 3031, 3031, 3045, 3045, 3046, 3046, 3054, 3054, 3055, 3055, 3064, 3064, 3067, 3067, 3070, 3070, 3071, 3071, 3105, 3105, 3107, 3107], "q = (0, 1/2, 1/2)": [47, 47, 49, 49, 63, 63, 63, 63, 82, 82, 93, 93, 100, 100, 131, 131, 135, 135, 158, 158, 183, 183, 192, 192, 226, 226, 252, 252, 287, 287, 342, 342, 367, 367, 383, 383, 440, 440, 471, 471, 472, 472, 474, 474, 494, 494, 601, 601, 792, 792, 816, 816, 861, 861, 912, 912, 952, 952, 962, 962, 1007, 1007, 1029, 1029, 1039, 1039, 1052, 1052, 1053, 1053, 1076, 1076, 1091, 1091, 1116, 1116, 1155, 1155, 1216, 1216, 1258, 1258, 1264, 1264, 1280, 1280, 1314, 1314, 1333, 1333, 1346, 1346, 1354, 1354, 1374, 1374, 1394, 1394, 1398, 1398, 1408, 1408, 1420, 1420, 1467, 1467, 1473, 1473, 1502, 1502, 1505, 1505, 1549, 1549, 1550, 1550, 1645, 1645, 1645, 1645, 1653, 1653, 1654, 1654, 2997, 2997, 2997, 2997, 3006, 3006, 3007, 3007, 3030, 3030, 3030, 3030, 3045, 3045, 3046, 3046, 3054, 3054, 3055, 3055, 3064, 3064, 3067, 3067, 3070, 3070, 3071, 3071, 3105, 3105, 3107, 3107]}, "dispersion_cm-1": {"(ζ, 0, 0)": {"ζ = 0": [0, 0, 0, 31, 42, 43, 61, 61, 76, 79, 101, 102, 106, 112, 114, 126, 138, "…", 3076, 3083, 3109, 3114, 3129], "ζ = 1/4*": [11, 29, 35, 42, 53, 59, 69, 74, 83, 85, 92, 99, 112, 121, 123, "…", 3072, 3109, 3111, 3120, 3123], "ζ = 1/2": [33, 42, 45, 49, 53, 64, 72, 74, 77, 82, 88, 92, 121, 123, 129, "…", 3072, 3072, 3110, 3115, 3125, 3131]}, "(0, ζ, 0)": {"ζ = 0": [0, 0, 0, 31, 42, 46, 61, 61, 76, 79, 101, 102, 105, 113, 114, 124, 138, "…", 3073, 3082, 3083, 3128, 3129], "ζ = 1/4*": [9, 12, 23, 26, 36, 48, 59, 65, 68, 81, 101, 102, 107, 112, 114, "…", 3073, 3083, 3083, 3128, 3129], "ζ = 1/2": [18, 18, 24, 24, 46, 46, 55, 55, 77, 77, 102, 102, 110, 110, 117, 117, 147, 147, 160, 160, 183, 183, 190, 190, 226, 226, 252, 252, 288, 288, "…", 3069, 3069, 3071, 3071, 3073, 3073, 3083, 3083, 3129, 3129]}, "(0, 0, ζ)": {"ζ = 0": [0, 0, 0, 31, 42, 43, 61, 61, 76, 79, 101, 102, 106, 112, 114, 129, 138, "…", 3072, 3083, 3103, 3109, 3129], "ζ = 1/4*": [24, 27, 40, 49, 55, 58, 63, 65, 72, 79, 96, 99, 101, 106, 114, "…", 3072, 3092, 3104, 3110, 3119], "ζ = 1/2": [45, 45, 54, 54, 61, 61, 64, 64, 80, 80, 95, 95, 100, 100, 123, 123, 144, 144, 156, 156, 186, 186, 190, 190, 226, 226, 252, 252, 287, 287, "…", 3067, 3067, 3070, 3070, 3071, 3071, 3105, 3105, 3107, 3107]}}, "density_of_states": {"bin_width_cm-1": 200, "percent_of_modes": [15, 8, 7, 2, 6, 12, 14, 10, 5, 0, 0, 0, 0, 0, 3, 18]}, "mean_frequency_cm-1": 1318, "mean_frequency_by_element_cm-1": {"C": 851, "H": 1718, "N": 716, "Cl": 120}, "debye_temperature_of_the_mean_frequency_K": 2528, "widest_gap_cm-1": 1339, "branch_groups": [{"branches": 24, "range_cm-1": [0, 205], "kinetic_energy_percent": {"Cl": 47, "C": 31, "N": 12, "H": 10}}, {"branches": 4, "range_cm-1": [219, 252], "kinetic_energy_percent": {"H": 35, "C": 28, "N": 26, "Cl": 11}}, {"branches": 2, "range_cm-1": [287, 294], "kinetic_energy_percent": {"C": 35, "H": 35, "N": 27}}, {"branches": 2, "range_cm-1": [338, 356], "kinetic_energy_percent": {"N": 56, "H": 28, "C": 14}}, {"branches": 2, "range_cm-1": [367, 374], "kinetic_energy_percent": {"C": 46, "H": 31, "N": 23}}, {"branches": 2, "range_cm-1": [382, 387], "kinetic_energy_percent": {"C": 42, "N": 39, "H": 18}}, {"branches": 2, "range_cm-1": [440, 451], "kinetic_energy_percent": {"H": 56, "C": 39}}, {"branches": 6, "range_cm-1": [469, 482], "kinetic_energy_percent": {"H": 80, "C": 14}}, {"branches": 2, "range_cm-1": [493, 501], "kinetic_energy_percent": {"C": 60, "H": 28, "N": 11}}, {"branches": 2, "range_cm-1": [597, 602], "kinetic_energy_percent": {"C": 33, "H": 34, "N": 33}}, {"branches": 2, "range_cm-1": [792, 794], "kinetic_energy_percent": {"C": 63, "H": 34}}, {"branches": 2, "range_cm-1": [811, 817], "kinetic_energy_percent": {"H": 65, "C": 34}}, {"branches": 2, "range_cm-1": [861, 864], "kinetic_energy_percent": {"C": 49, "H": 46}}, {"branches": 2, "range_cm-1": [912, 921], "kinetic_energy_percent": {"H": 64, "C": 36}}, {"branches": 2, "range_cm-1": [952, 954], "kinetic_energy_percent": {"C": 49, "H": 42}}, {"branches": 2, "range_cm-1": [962, 969], "kinetic_energy_percent": {"H": 55, "C": 43}}, {"branches": 2, "range_cm-1": [1005, 1007], "kinetic_energy_percent": {"C": 44, "H": 35, "N": 21}}, {"branches": 4, "range_cm-1": [1029, 1039], "kinetic_energy_percent": {"H": 56, "C": 40}}, {"branches": 4, "range_cm-1": [1052, 1056], "kinetic_energy_percent": {"H": 59, "C": 33}}, {"branches": 2, "range_cm-1": [1074, 1077], "kinetic_energy_percent": {"H": 53, "C": 43}}, {"branches": 2, "range_cm-1": [1091, 1100], "kinetic_energy_percent": {"H": 97}}, {"branches": 2, "range_cm-1": [1115, 1118], "kinetic_energy_percent": {"H": 51, "C": 39}}, {"branches": 2, "range_cm-1": [1154, 1158], "kinetic_energy_percent": {"H": 66, "C": 29}}, {"branches": 2, "range_cm-1": [1214, 1221], "kinetic_energy_percent": {"H": 50, "C": 45}}, {"branches": 4, "range_cm-1": [1247, 1267], "kinetic_energy_percent": {"H": 68, "C": 27}}, {"branches": 2, "range_cm-1": [1278, 1283], "kinetic_energy_percent": {"H": 74, "C": 26}}, {"branches": 2, "range_cm-1": [1305, 1315], "kinetic_energy_percent": {"H": 69, "C": 28}}, {"branches": 2, "range_cm-1": [1333, 1335], "kinetic_energy_percent": {"H": 74, "C": 25}}, {"branches": 2, "range_cm-1": [1344, 1347], "kinetic_energy_percent": {"H": 69, "C": 30}}, {"branches": 2, "range_cm-1": [1354, 1357], "kinetic_energy_percent": {"H": 78, "C": 19}}, {"branches": 2, "range_cm-1": [1369, 1374], "kinetic_energy_percent": {"H": 74, "C": 24}}, {"branches": 6, "range_cm-1": [1384, 1408], "kinetic_energy_percent": {"H": 65, "C": 32}}, {"branches": 2, "range_cm-1": [1417, 1423], "kinetic_energy_percent": {"H": 70, "C": 27}}, {"branches": 4, "range_cm-1": [1467, 1475], "kinetic_energy_percent": {"H": 92}}, {"branches": 4, "range_cm-1": [1486, 1512], "kinetic_energy_percent": {"H": 91}}, {"branches": 4, "range_cm-1": [1542, 1556], "kinetic_energy_percent": {"H": 87, "N": 13}}, {"branches": 8, "range_cm-1": [1639, 1657], "kinetic_energy_percent": {"H": 97}}, {"branches": 8, "range_cm-1": [2996, 3010], "kinetic_energy_percent": {"H": 94}}, {"branches": 24, "range_cm-1": [3027, 3131], "kinetic_energy_percent": {"H": 92}}], "zero_point_energy_meV_per_atom": 245.1, "vibrational_free_energy_meV_per_atom": {"50 K": 245, "100 K": 244, "200 K": 238, "298 K": 230, "600 K": 190, "1000 K": 103}, "vibrational_entropy_J_per_K_mol_atoms": {"50 K": 1.3, "100 K": 3.3, "200 K": 6.5, "298 K": 9.3, "600 K": 16.6, "1000 K": 24.8}, "isochoric_heat_capacity_J_per_K_mol_atoms": {"50 K": 2.0, "100 K": 3.7, "200 K": 5.9, "298 K": 7.9, "600 K": 13.6, "1000 K": 18.1}, "isochoric_specific_heat_at_298_K_J_per_g_K": 1.1, "mean_on_site_force_constant_N_per_m": {"C": 811, "H": 230, "N": 924, "Cl": 38}, "rms_displacement_along_one_axis_at_298_K_Å": null, "rms_displacement_along_one_axis_at_0_K_Å": null, "rms_displacement_by_axis_at_298_K_Å": null}, "structure": {"cell": {"a": 5.194, "b": 14.756, "c": 7.364, "beta": 123.01}, "sites": [["C", "4e", 0.1667, 0.0847, 0.0888], ["C", "4e", 0.1821, 0.5824, 0.5362], ["C", "4e", 0.3059, 0.5052, 0.7004], ["H", "4e", 0.2021, 0.2213, 0.1816], ["H", "4e", 0.2069, 0.1493, 0.3573], ["H", "4e", 0.2372, 0.1019, -0.0226], ["H", "4e", 0.2507, 0.5728, 0.4205], ["H", "4e", 0.2448, 0.5179, 0.8192], ["H", "4e", 0.2782, 0.6468, 0.6191], ["H", "4e", 0.5227, 0.1596, 0.3473], ["H", "4e", 0.4436, 0.0031, 0.7121], ["N", "4e", 0.284, 0.1583, 0.2543], ["Cl", "4e", 0.0095, 0.1517, 0.5438]], "relaxed_in": "r²SCAN+rVV10", "starting_structure": "a measured one from the Crystallography Open Database"}, "ground_state": {"method": "r²SCAN+rVV10", "program": "dft", "energy_above_hull_meV_per_atom": 62, "magnetic_order": "none"}, "notes_on_the_results": {"notes": ["No mode is imaginary at the wavevectors that were calculated. Between them the interpolation dips to 11i cm⁻¹ in a few modes, which is probably its own error. Calculated directly at q = (1/6, 0, 0), where it gave 11i, the lowest mode is 22 cm⁻¹.", "The mode of 18 cm⁻¹ at q = (0, 1/2, 0) is within the calculation's noise of zero, and so might be imaginary.", "The optical frequencies at Γ are without the shift of the longitudinal modes, which takes none above the highest.", "The zone's boundary is listed only where a wave doubles the cell. The softest mode there has 38% of its kinetic energy on Cl, 38% on C and 15% on N, and moves the atoms mostly along a.", "The displacements are unsettled and may be far off, and the sums at 50 to 200 K are less sure than the rest, since they rest on the longest waves, which the interpolation makes too soft.", "The dispersion's lines are in the reciprocal axes of the conventional cell, and run from Γ up to the wave that doubles the primitive cell. A point with * is interpolated, which is least sure for the lowest branches, and can make a real mode imaginary. At ζ = 0 the longitudinal modes have their shift for that direction. Here the interpolation may well make the lowest modes too soft. Only the lowest and the highest modes are listed, and … stands for the rest."]}, "run_times": {"this_property": ["r²SCAN+rVV10 single point, 392 runs: from 9 s (52 atoms, 32 k-points) to 3.2 min (312 atoms, 6 k-points) on 16 vCPUs (Intel Xeon), summing to 3.0 h.", "r²SCAN DFPT permittivity and Born charges with their ground state (52 atoms, 20 k-points, further k-points of its own for the field's response): 23 s on 16 vCPUs (Intel Xeon).", "phonopy, phonon spectrum and thermal properties from given force constants (52 atoms): 27 s on 4 vCPUs (AMD EPYC).", "phonopy, phonon density of states from given force constants (52 atoms): 8 s on 4 vCPUs (AMD EPYC).", "phonopy, phonon dispersion from given force constants (52 atoms): 3 s on 4 vCPUs (AMD EPYC).", "Together these used 48 vCPU-hours."]}}